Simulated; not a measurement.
{"subject": "Diffusion of Cl in place of Ni, with one Ni vacancy, along the coincidence interface of NiAl(110) with two sheets of graphene", "series": ["Vacancies, alone or with a guest, diffusing along the coincidence interface of NiAl(110) with two sheets of graphene, in which the moving element changes", "Diffusion of Cl in place of Ni, with one Ni vacancy, along interfaces of NiAl (CsCl type), in which the liner or cap changes"], "method": "Plane-wave PAW r²SCAN+rVV10, at a cutoff of 480 eV, with no spin–orbit coupling, zero-point energy, tunnelling or entropy. The periodic cell has 188 sites and one defect, 8.6 Å from its images. Its size is fixed, as are the atoms at its second interface, 13.7 Å away through the NiAl and 7.0 Å on the other side. The sheets were kept from sliding as a whole. The perfect crystal's cell has 128 sites, and meshes that are about as dense. A learned potential proposed the defect's forms and the hops between them, some of several atoms at once, from 4.5 Å into the NiAl, where heights are negative, to 1.0 Å beyond the interface. The guest wasn't tried on the sites of the C or inside that, where it may lie lower. An optimiser of ours then relaxed on r²SCAN+rVV10's forces the forms that might be lowest, and the forms and saddles of the lowest routes, aiming at 0.03 eV/Å, on 5 k-points and with a Gaussian smearing of 0.25 eV. Those runs had no spin. It passed by those of the host's hops that the potential, corrected by the case's DFT results, put about 0.3 eV or more under their route's top. Hops in which atoms pass from site to site in a ring round the cell, or that take an antisite about half its width from the rest of the defect, were left out. Each relaxed hop was traced from end to end, in steps that move no atom by more than about 1 Å, so a short one may have no points but its ends and its top. No frequencies were calculated. Each energy is a single point on 29 k-points, with a search for lower electronic states, extrapolated from a smearing of 0.15 eV. There the program solves a few k-points and interpolates to the rest, and the search's trials take a coarser mesh. The other methods are such single points on r²SCAN+rVV10's deciding structures, on 29 k-points, scaled to their own volume of NiAl: rev-vdW-DF2 (390 eV, lengths × 1.0083) and RPBE+D4 (390 eV, lengths × 0.9979). Lengths, charges and moments are r²SCAN+rVV10's. A route is a chain of hops that carries Cl on without end, at least partly along the named direction, and its migration barrier is its highest point over that defect's lowest form. A guest and its vacancy or extra atom travel together, within about half the cell's width, so routes on which they part are left out. Of the host's atoms only Ni was sent from site to site, so forms and routes with antisites weren't sought, though any that turned up count. They could raise or lower the barrier. Each migration barrier counts from the lowest state in its own cell, so where the interface binds the mover it can have a higher one than the crystal and still carry more.", "known_errors": "In random cases without a gap, a second search, twice as hard and on another potential, changed the easiest direction's value by 0.03 eV on average (2% of the mean value), and by over 0.1 eV in 4 of 32, and the other direction's by 0.02 eV on average (1% of the mean value), and by over 0.1 eV in 3 of 32. In tests, mostly of metals' grain boundaries, a new search in a cell of about twice the area changed the easiest direction's value by 0.15 eV on average (8% of the mean value), and by over 0.1 eV in 7 of 12, and the other direction's by 0.13 eV on average (6% of the mean value), and by over 0.1 eV in 3 of 11. One ordered boundary or interface at 0 K isn't a real one, which is more disordered and has many routes. ", "lab_check": "This sort missed its lab check, of activation energies along wires' interfaces. Differences between liners or caps were off by 0.39 eV, or 128% of their measured size. Real liners and caps are often amorphous, and ours are crystals.", "clean_interface": {"method": "r²SCAN+rVV10", "surface_cells_of_wire_and_partner": [9, 20], "angle_between_their_shortest_lattice_vectors_deg": 30.0, "wire_strain_percent": 0, "partner_principal_strains_percent": [0.8, -1.2], "wire_thickness_A": 13.7, "partner_thickness_A": 7.0, "wire_atoms_in_a_full_layer": 18, "wire_atoms_added_at_the_interface": 0, "wires_outer_layers": [{"atoms": 18, "spacing_from_the_partners_first_layer_A": 3.64}], "pairs_across_the_interface": {"Al-C": {"shortest_A": 3.58}, "Ni-C": {"shortest_A": 3.73}}, "work_of_separation_J_m2": 0.39, "work_of_parting_one_layer_within_the_wire_J_m2": 4.08, "found_by": "learned potentials' searches over translations and the number of the wire's formula units, with the lowest forms relaxed in r²SCAN+rVV10. The orientation and termination were chosen, and the interface was kept sharp."}, "doubts": ["Some of these results are doubtful; see the notes after them."], "in_the_perfect_crystal": [{"defect": "Cl in place of Ni, with one Ni vacancy", "searched": {"PET-MAD": {"starts": 20, "forms": 4, "paths": 14}, "r²SCAN+rVV10": {"forms": 2, "paths": 1}}, "forms": [{"form": "A", "Cl": {"neighbours_A": {"Al": [2.33, 2.33, 2.33, 2.33]}, "next_atom_beyond_those_A": 2.98, "Voronoi_volume_A3": 14.8, "from_the_nearest_Ni_site_A": 0.76, "Bader_charge_e": -1.25}, "emptiest_Ni_site_before_it_was_emptied": {"neighbours_A": {"Al": [2.47, 2.47, 2.47, 2.47, 2.47, 2.47, 2.47, 2.47], "Ni": [2.86, 2.86, 2.86, 2.86, 2.86, 2.86]}, "next_atom_beyond_those_A": 4.04, "Voronoi_volume_A3": 11.7}, "nearest_atom_to_that_site_now_A": 2.1, "Cl_to_that_A": 2.1, "over_the_lowest_form_eV": {"r²SCAN+rVV10": 0.0}}, {"form": "B", "Cl": {"neighbours_A": {"Al": [2.42, 2.43, 2.58, 2.58, 2.59, 2.6, 2.77, 2.79], "Ni": [2.82, 2.82, 2.95, 2.98, 3.13, 3.13]}, "next_atom_beyond_those_A": 3.77, "Voronoi_volume_A3": 13.2, "from_the_nearest_Ni_site_A": 0.25, "Bader_charge_e": -1.21}, "emptiest_Ni_site_before_it_was_emptied": {"neighbours_A": {"Al": [2.47, 2.47, 2.47, 2.47, 2.47, 2.47, 2.47, 2.47], "Ni": [2.86, 2.86, 2.86, 2.86, 2.86, 2.86]}, "next_atom_beyond_those_A": 4.04, "Voronoi_volume_A3": 11.7}, "nearest_atom_to_that_site_now_A": 2.33, "Cl_to_that_A": 4.29, "over_the_lowest_form_eV": {"r²SCAN+rVV10": 0.5}}], "main_hops": [{"hop": 1, "between_forms": ["A", "B"], "atoms_that_move_A": [["Ni", 2.95], ["Cl", 0.95]], "Cl_at_the_top": {"neighbours_A": {"Al": [2.29, 2.31, 2.54, 2.54, 2.68, 2.71], "Ni": [2.78]}, "next_atom_beyond_those_A": 2.91, "Voronoi_volume_A3": 13.7}, "top_over_its_two_ends_eV": {"r²SCAN+rVV10": [3.08, 2.58]}, "top_over_the_lowest_form_eV": {"r²SCAN+rVV10": 3.08}}], "lowest_route_in_any_direction": {"hops_in_a_repeat": 5, "repeat_A": 2.86, "highest_hop": 1, "migration_barrier_eV": {"r²SCAN+rVV10": 3.08, "rev-vdW-DF2": 2.61, "RPBE+D4": 2.86}}}], "at_the_interface": [{"defect": "Cl in place of Ni, with one Ni vacancy", "searched": {"PET-MAD": {"starts": 164, "forms": 251, "paths": 650}, "r²SCAN+rVV10": {"forms": 49, "paths": 26, "further_tops_looked_at": 72}}, "forms": [{"form": "A", "Cl": {"height_A": -0.81, "neighbours_A": {"Al": [2.36, 2.37]}, "next_atom_beyond_those_A": 2.92, "Voronoi_volume_A3": 23.3, "from_the_nearest_Ni_site_A": 1.8, "Bader_charge_e": -0.95}, "emptiest_Ni_site_before_it_was_emptied": {"height_A": -1.91, "neighbours_A": {"Al": [2.39, 2.39, 2.48, 2.48, 2.48, 2.48], "Ni": [2.8, 2.8, 2.85, 2.86]}, "next_atom_beyond_those_A": 3.82, "Voronoi_volume_A3": 15.5}, "nearest_atom_to_that_site_now_A": 1.81, "Cl_to_that_A": 1.81, "over_the_lowest_form_eV": {"r²SCAN+rVV10": 0.0}}, {"form": "B", "Cl": {"height_A": -0.71, "neighbours_A": {"Ni": [2.3], "Al": [2.39, 2.47]}, "next_atom_beyond_those_A": 2.92, "Voronoi_volume_A3": 20.4, "from_the_nearest_Ni_site_A": 1.64, "Bader_charge_e": -0.88}, "emptiest_Ni_site_before_it_was_emptied": {"height_A": -3.85, "neighbours_A": {"Al": [2.47, 2.47, 2.47, 2.47, 2.48, 2.48, 2.55, 2.56], "Ni": [2.8, 2.8, 2.84, 2.84, 2.86, 2.86]}, "next_atom_beyond_those_A": 4.0, "Voronoi_volume_A3": 11.8}, "nearest_atom_to_that_site_now_A": 2.29, "Cl_to_that_A": 5.43, "over_the_lowest_form_eV": {"r²SCAN+rVV10": 0.47}}, {"form": "C", "Cl": {"height_A": -0.71, "neighbours_A": {"Ni": [2.29], "Al": [2.38, 2.48]}, "next_atom_beyond_those_A": 2.86, "Voronoi_volume_A3": 20.5, "from_the_nearest_Ni_site_A": 1.65, "Bader_charge_e": -0.88}, "emptiest_Ni_site_before_it_was_emptied": {"height_A": -3.85, "neighbours_A": {"Al": [2.47, 2.47, 2.47, 2.47, 2.48, 2.48, 2.55, 2.55], "Ni": [2.8, 2.8, 2.84, 2.84, 2.86, 2.86]}, "next_atom_beyond_those_A": 4.0, "Voronoi_volume_A3": 11.8}, "nearest_atom_to_that_site_now_A": 2.29, "Cl_to_that_A": 5.44, "over_the_lowest_form_eV": {"r²SCAN+rVV10": 0.47}}, {"form": "D", "Cl": {"height_A": -0.67, "neighbours_A": {"Ni": [2.29], "Al": [2.31]}, "next_atom_beyond_those_A": 2.66, "Voronoi_volume_A3": 20.6, "from_the_nearest_Ni_site_A": 1.64, "Bader_charge_e": -0.84}, "emptiest_Ni_site_before_it_was_emptied": {"height_A": -3.85, "neighbours_A": {"Al": [2.47, 2.47, 2.47, 2.47, 2.48, 2.48, 2.55, 2.55], "Ni": [2.8, 2.8, 2.84, 2.84, 2.86, 2.86]}, "next_atom_beyond_those_A": 4.0, "Voronoi_volume_A3": 11.8}, "nearest_atom_to_that_site_now_A": 2.25, "Cl_to_that_A": 4.27, "over_the_lowest_form_eV": {"r²SCAN+rVV10": 0.57}}, {"form": "E", "Cl": {"height_A": -0.7, "neighbours_A": {"Ni": [2.28], "Al": [2.3]}, "next_atom_beyond_those_A": 2.71, "Voronoi_volume_A3": 20.4, "from_the_nearest_Ni_site_A": 1.65, "Bader_charge_e": -0.85}, "emptiest_Ni_site_before_it_was_emptied": {"height_A": -1.91, "neighbours_A": {"Al": [2.39, 2.39, 2.48, 2.48, 2.48, 2.48], "Ni": [2.8, 2.8, 2.85, 2.86]}, "next_atom_beyond_those_A": 3.93, "Voronoi_volume_A3": 15.5}, "nearest_atom_to_that_site_now_A": 2.28, "Cl_to_that_A": 4.75, "over_the_lowest_form_eV": {"r²SCAN+rVV10": 0.61}}, {"form": "F", "Cl": {"height_A": -0.7, "neighbours_A": {"Ni": [2.27], "Al": [2.28]}, "next_atom_beyond_those_A": 2.74, "Voronoi_volume_A3": 20.7, "from_the_nearest_Ni_site_A": 1.67, "Bader_charge_e": -0.85}, "emptiest_Ni_site_before_it_was_emptied": {"height_A": -1.91, "neighbours_A": {"Al": [2.39, 2.39, 2.48, 2.48, 2.48, 2.48], "Ni": [2.8, 2.8, 2.85, 2.86]}, "next_atom_beyond_those_A": 3.8, "Voronoi_volume_A3": 15.5}, "nearest_atom_to_that_site_now_A": 2.28, "Cl_to_that_A": 4.78, "over_the_lowest_form_eV": {"r²SCAN+rVV10": 0.64}}, {"form": "G", "Cl": {"height_A": -0.41, "neighbours_A": {"Ni": [2.21, 2.23], "Al": [2.23]}, "next_atom_beyond_those_A": 2.7, "Voronoi_volume_A3": 18.0, "from_the_nearest_Ni_site_A": 2.1, "Bader_charge_e": -0.76}, "emptiest_Ni_site_before_it_was_emptied": {"height_A": -1.91, "neighbours_A": {"Al": [2.39, 2.39, 2.48, 2.48, 2.48, 2.48], "Ni": [2.8, 2.8, 2.85, 2.86]}, "next_atom_beyond_those_A": 3.8, "Voronoi_volume_A3": 15.5}, "nearest_atom_to_that_site_now_A": 2.34, "Cl_to_that_A": 4.5, "over_the_lowest_form_eV": {"r²SCAN+rVV10": 1.25}}, {"form": "H", "Cl": {"height_A": -0.73, "neighbours_A": {"Al": [2.26], "Ni": [2.28]}, "next_atom_beyond_those_A": 2.91, "Voronoi_volume_A3": 21.6, "from_the_nearest_Ni_site_A": 1.59, "Bader_charge_e": -0.82}, "antisites": ["Ni on Al, 2.6 Å from the empty site"], "atoms_between_sites": ["Al", "Cl"], "element_of_the_empty_site": "Ni", "emptiest_Ni_site_before_it_was_emptied": {"height_A": -1.91, "neighbours_A": {"Al": [2.39, 2.39, 2.48, 2.48, 2.48, 2.48], "Ni": [2.8, 2.8, 2.85, 2.86]}, "next_atom_beyond_those_A": 3.93, "Voronoi_volume_A3": 15.5}, "nearest_atom_to_that_site_now_A": 1.84, "Cl_to_that_A": 4.81, "host_atoms_well_off_their_sites": 2, "over_the_lowest_form_eV": {"r²SCAN+rVV10": 2.52}}], "main_hops": [{"hop": 1, "between_forms": ["E", "F"], "atoms_that_move_A": [["Cl", 4.52]], "Cl_at_the_top": {"height_A": -0.42, "neighbours_A": {"Al": [2.2, 2.27]}, "next_atom_beyond_those_A": 2.66, "Voronoi_volume_A3": 21.2, "Bader_charge_e": -0.93}, "top_over_its_two_ends_eV": {"r²SCAN+rVV10": [0.74, 0.71]}, "top_over_the_lowest_form_eV": {"r²SCAN+rVV10": 1.35}}, {"hop": 2, "between_forms": ["G", "C"], "atoms_that_move_A": [["Cl", 3.15]], "Cl_at_the_top": {"height_A": -0.37, "neighbours_A": {"Ni": [2.13], "Al": [2.25]}, "next_atom_beyond_those_A": 2.72, "Voronoi_volume_A3": 18.9, "Bader_charge_e": -0.8}, "top_over_its_two_ends_eV": {"r²SCAN+rVV10": [0.41, 1.19]}, "top_over_the_lowest_form_eV": {"r²SCAN+rVV10": 1.66}}, {"hop": 3, "between_forms": ["D", "G"], "atoms_that_move_A": [["Ni", 3.01]], "Ni_at_the_top": {"height_A": -1.0, "neighbours_A": {"Cl": [2.33], "Al": [2.34, 2.35, 2.54]}, "next_atom_beyond_those_A": 3.05, "Voronoi_volume_A3": 19.0, "Bader_charge_e": -0.94, "moment_muB": 0.61}, "top_over_its_two_ends_eV": {"r²SCAN+rVV10": [2.1, 1.43]}, "top_over_the_lowest_form_eV": {"r²SCAN+rVV10": 2.67}}, {"hop": 4, "between_forms": ["one that isn't listed", "one that isn't listed"], "atoms_that_move_A": [["Ni", 2.88]], "Ni_at_the_top": {"height_A": -2.41, "neighbours_A": {"Al": [2.22, 2.26, 2.27]}, "next_atom_beyond_those_A": 2.55, "Voronoi_volume_A3": 16.9, "Bader_charge_e": -1.53}, "top_over_the_lowest_form_eV": {"r²SCAN+rVV10": 2.74}}, {"hop": 5, "between_forms": ["one that isn't listed", "one that isn't listed"], "atoms_that_move_A": [["Ni", 2.88]], "Ni_at_the_top": {"height_A": -2.45, "neighbours_A": {"Al": [2.22, 2.26, 2.27]}, "next_atom_beyond_those_A": 2.52, "Voronoi_volume_A3": 16.9, "Bader_charge_e": -1.54}, "top_over_the_lowest_form_eV": {"r²SCAN+rVV10": 2.76}}, {"hop": 6, "between_forms": ["F", "one that isn't listed"], "atoms_that_move_A": [["Ni", 2.88]], "Ni_at_the_top": {"height_A": -2.42, "neighbours_A": {"Al": [2.22, 2.26, 2.27]}, "next_atom_beyond_those_A": 2.55, "Voronoi_volume_A3": 16.9, "Bader_charge_e": -1.53}, "top_over_the_lowest_form_eV": {"r²SCAN+rVV10": 2.77}}, {"hop": 7, "between_forms": ["H", "B"], "atoms_that_move_A": [["Ni", 2.47], ["Al", 1.84]], "Ni_at_the_top": {"height_A": -1.92, "neighbours_A": {"Al": [2.23, 2.36, 2.37], "Ni": [2.42, 2.43, 2.68]}, "next_atom_beyond_those_A": 3.11, "Voronoi_volume_A3": 16.7, "Bader_charge_e": -1.2}, "top_over_its_two_ends_eV": {"r²SCAN+rVV10": [0.31, 2.36]}, "top_over_the_lowest_form_eV": {"r²SCAN+rVV10": 2.83}}], "lowest_route_along_[001]": {"hops_in_a_repeat": 17, "repeat_A": {"[001]": 8.57, "[1-10]": 0.0}, "highest_hop": 3, "migration_barrier_eV": {"r²SCAN+rVV10": 2.67, "rev-vdW-DF2": 2.37, "RPBE+D4": 2.56}}, "lowest_route_along_[1-10]": {"hops_in_a_repeat": 19, "repeat_A": {"[001]": 0.0, "[1-10]": 12.12}, "highest_hop": 7, "migration_barrier_eV": {"r²SCAN+rVV10": 2.83, "rev-vdW-DF2": 2.41, "RPBE+D4": 2.99}}}], "result": {"in the perfect crystal": {"migration_barrier_eV": {"r²SCAN+rVV10": 3.08, "rev-vdW-DF2": 2.61, "RPBE+D4": 2.86}}, "along [001]": {"migration_barrier_eV": {"r²SCAN+rVV10": 2.67, "rev-vdW-DF2": 2.37, "RPBE+D4": 2.56}}, "along [1-10]": {"migration_barrier_eV": {"r²SCAN+rVV10": 2.83, "rev-vdW-DF2": 2.41, "RPBE+D4": 2.99}}, "segregation_energy_eV_negative_if_bound": {"r²SCAN+rVV10": -4.27, "rev-vdW-DF2": -3.73, "RPBE+D4": -4.17}, "easiest_top_over_the_lowest_state_in_the_perfect_crystal_eV": {"r²SCAN+rVV10": -1.6, "rev-vdW-DF2": -1.36, "RPBE+D4": -1.61}, "easiest_direction_less_the_perfect_crystal_eV": {"r²SCAN+rVV10": -0.41, "rev-vdW-DF2": -0.24, "RPBE+D4": -0.3}, "agreement": "The methods agree on the sign. In r²SCAN+rVV10, rev-vdW-DF2 and RPBE+D4 the migration barrier is lower along the interface. They span 0.17 eV, or 41% of the largest.", "with_the_segregation_energy_counted": {"about": "That difference plus the segregation energy is the change in the activation energy of the flux that this defect carries, while it's dilute and in equilibrium with the perfect crystal. A strongly bound one soon fills its sites, and then gains less. Another defect may carry more.", "easiest_direction_less_the_perfect_crystal_eV": {"r²SCAN+rVV10": -4.67, "rev-vdW-DF2": -3.97, "RPBE+D4": -4.47}, "agreement": "The methods agree on the sign. In r²SCAN+rVV10, rev-vdW-DF2 and RPBE+D4 that flux has a lower activation energy along the interface. They span 0.70 eV, or 15% of the largest."}, "log10_rates": {"about": "The common logarithm of (kT/h) exp(−E/kT), per second, with that migration barrier as E. The prefactor is assumed, and entropies and correlation are left out, so it may be off by a few powers of ten. It's for a defect that is already there.", "at_100_C": {"easiest direction": {"r²SCAN+rVV10": -23.2, "rev-vdW-DF2": -19.1, "RPBE+D4": -21.7, "spread": 4.1}, "perfect crystal": {"r²SCAN+rVV10": -28.7, "rev-vdW-DF2": -22.4, "RPBE+D4": -25.7, "spread": 6.3}}, "at_400_C": {"easiest direction": {"r²SCAN+rVV10": -6.8, "rev-vdW-DF2": -4.6, "RPBE+D4": -6.0, "spread": 2.2}, "perfect crystal": {"r²SCAN+rVV10": -9.9, "rev-vdW-DF2": -6.4, "RPBE+D4": -8.3, "spread": 3.5}}}}, "structures": {"of": "Cl in place of Ni, with one Ni vacancy, at the interface, relaxed in r²SCAN+rVV10", "cell_A": [[8.5725, 0.0, 0.0], [0.0, 12.1234, 0.0], [-4.1205, 0.0, 20.717]], "interface_at_z_A": 10.36, "symbols": "Al Al Al Al Al Al Al Al Al C C C C C C C C C C C C C C C C C C C C C C C C C C C C C C C C C C C C C C C C Ni Ni Ni Ni Ni Ni Ni Ni Ni Al Al Al Al Al Al Al Al Al Al Al Al Al Al Al Al Al Al Al Al Al Al Al Al Al Al Al Al Al Al Al Al Al Al Al Al Al Al Al Al Al Al Al Al Al C C C C C C C C C C C C C C C C C C C C C C C C C C C C C C C C C C C C C C C C Ni Ni Ni Ni Ni Ni Ni Ni Ni Ni Ni Ni Ni Ni Ni Ni Ni Ni Ni Ni Ni Ni Ni Ni Ni Ni Ni Ni Ni Ni Ni Ni Ni Ni Ni Ni Ni Ni Ni Ni Ni Ni Ni Cl", "lowest_form_A": [[3.7, 2.01, 19.08], [3.7, 6.05, 19.07], [3.7, 10.09, 19.08], [-2.02, 2.01, 19.08], [-2.02, 6.05, 19.07], [-2.02, 10.09, 19.08], [0.84, 2.01, 19.08], [0.84, 6.05, 19.08], [0.84, 10.09, 19.08], [-0.82, 1.2, 15.52], [-0.1, 2.41, 15.52], [-0.82, 3.62, 15.52], [-0.1, 4.84, 15.52], [-0.82, 6.05, 15.52], [-0.1, 7.26, 15.52], [-0.82, 8.47, 15.52], [-0.1, 9.69, 15.52], [-0.82, 10.9, 15.52], [-0.1, 12.11, 15.52], [1.33, 2.41, 15.52], [2.04, 3.62, 15.52], [1.33, 4.84, 15.52], [2.04, 6.05, 15.52], [1.33, 7.26, 15.52], [2.04, 8.47, 15.52], [1.33, 9.69, 15.52], [2.04, 10.9, 15.52], [1.33, 12.11, 15.52], [2.04, 1.2, 15.52], [3.47, 1.2, 15.52], [4.19, 2.41, 15.52], [3.47, 3.62, 15.52], [4.19, 4.84, 15.52], [3.47, 6.05, 15.52], [4.19, 7.26, 15.52], [3.47, 8.47, 15.52], [4.19, 9.69, 15.52], [3.47, 10.9, 15.52], [4.19, 12.11, 15.52], [-2.96, 2.41, 15.52], [-2.24, 3.62, 15.52], [-2.96, 4.84, 15.52], [-2.24, 6.05, 15.52], [-2.96, 7.26, 15.52], [-2.24, 8.47, 15.52], [-2.96, 9.68, 15.52], [-2.24, 10.9, 15.52], [-2.96, 12.11, 15.52], [-2.24, 1.2, 15.52], [2.26, 12.11, 19.26], [2.27, 4.03, 19.25], [2.27, 8.07, 19.25], [-3.45, 12.11, 19.26], [-3.45, 4.03, 19.26], [-3.45, 8.07, 19.26], [-0.59, 12.11, 19.25], [-0.59, 4.03, 19.25], [-0.59, 8.07, 19.25], [7.82, 4.03, 0.45], [7.81, 8.07, 0.44], [7.81, 12.11, 0.44], [2.1, 4.03, 0.45], [2.1, 8.07, 0.44], [2.1, 12.11, 0.44], [4.96, 4.03, 0.45], [4.96, 8.07, 0.44], [4.96, 12.11, 0.44], [7.82, 6.05, 2.47], [7.81, 10.09, 2.49], [7.82, 2.01, 2.47], [2.1, 6.05, 2.47], [2.1, 10.09, 2.48], [2.1, 2.01, 2.47], [4.95, 6.05, 2.47], [4.97, 10.09, 2.49], [4.96, 2.01, 2.47], [-0.76, 8.08, 4.48], [-0.76, 12.11, 4.48], [-0.76, 4.03, 4.48], [2.1, 8.07, 4.46], [2.1, 12.11, 4.46], [2.1, 4.03, 4.49], [4.96, 8.08, 4.48], [4.96, 12.11, 4.48], [4.96, 4.03, 4.48], [-0.68, 10.09, 6.59], [-0.77, 2.01, 6.5], [-0.77, 6.06, 6.49], [2.1, 10.09, 6.49], [2.1, 2.05, 6.5], [2.1, 6.02, 6.5], [4.88, 10.1, 6.6], [4.97, 2.01, 6.49], [4.97, 6.06, 6.49], [-0.8, 12.14, 8.55], [-0.75, 4.03, 8.61], [-0.8, 8.05, 8.56], [2.1, 12.2, 8.49], [2.1, 4.03, 8.61], [2.1, 7.98, 8.5], [5.0, 12.14, 8.55], [4.95, 4.03, 8.61], [5.0, 8.05, 8.56], [-0.89, 1.2, 12.22], [0.53, 1.2, 12.22], [-0.89, 3.62, 12.16], [0.53, 3.62, 12.16], [-0.89, 6.05, 12.19], [0.53, 6.05, 12.19], [-0.89, 8.48, 12.27], [0.53, 8.48, 12.3], [-0.89, 10.9, 12.29], [0.53, 10.9, 12.33], [1.25, 2.41, 12.18], [2.68, 2.41, 12.19], [1.25, 4.84, 12.17], [2.68, 4.84, 12.17], [1.25, 7.26, 12.25], [2.68, 7.26, 12.25], [1.25, 9.68, 12.38], [2.68, 9.68, 12.39], [1.25, 12.11, 12.28], [2.68, 12.11, 12.29], [3.4, 1.2, 12.23], [4.82, 1.2, 12.22], [3.4, 3.62, 12.16], [4.82, 3.62, 12.16], [3.4, 6.05, 12.19], [4.82, 6.05, 12.19], [3.39, 8.48, 12.31], [4.82, 8.47, 12.27], [3.4, 10.9, 12.34], [4.82, 10.9, 12.3], [5.54, 2.41, 12.18], [-1.61, 2.41, 12.18], [5.54, 4.84, 12.17], [-1.61, 4.84, 12.16], [5.54, 7.26, 12.22], [-1.61, 7.26, 12.22], [5.54, 9.69, 12.28], [-1.61, 9.69, 12.28], [5.54, 12.11, 12.25], [-1.61, 12.11, 12.25], [6.39, 2.01, 0.46], [6.39, 6.05, 0.46], [6.39, 10.09, 0.48], [0.67, 2.01, 0.46], [0.67, 6.05, 0.46], [0.67, 10.09, 0.48], [3.53, 2.01, 0.46], [3.53, 6.05, 0.46], [3.53, 10.09, 0.48], [6.39, 4.03, 2.45], [6.39, 8.07, 2.45], [6.39, 12.12, 2.45], [0.67, 4.03, 2.46], [0.67, 8.07, 2.45], [0.67, 12.11, 2.45], [3.53, 4.03, 2.46], [3.53, 8.07, 2.45], [3.53, 12.11, 2.45], [6.39, 6.05, 4.48], [6.39, 10.09, 4.55], [6.39, 2.01, 4.48], [0.67, 6.06, 4.5], [0.66, 10.1, 4.51], [0.67, 2.0, 4.5], [3.53, 6.06, 4.5], [3.54, 10.09, 4.51], [3.53, 2.0, 4.5], [6.39, 8.1, 6.47], [6.39, 12.08, 6.47], [6.39, 4.03, 6.48], [0.7, 8.06, 6.48], [0.7, 12.12, 6.48], [0.65, 4.03, 6.52], [3.5, 8.06, 6.48], [3.5, 12.12, 6.48], [3.55, 4.03, 6.52], [6.39, 10.09, 8.39], [6.39, 2.05, 8.41], [6.39, 6.02, 8.41], [0.65, 1.99, 8.42], [0.64, 6.08, 8.42], [3.55, 1.99, 8.42], [3.56, 6.08, 8.42], [2.1, 10.1, 9.55]], "top_of_the_easiest_route_A": [[3.7, 2.01, 19.08], [3.7, 6.05, 19.07], [3.7, 10.09, 19.08], [-2.02, 2.01, 19.08], [-2.02, 6.05, 19.07], [-2.02, 10.09, 19.08], [0.84, 2.01, 19.08], [0.84, 6.05, 19.08], [0.84, 10.09, 19.08], [-0.82, 1.2, 15.52], [-0.1, 2.41, 15.52], [-0.82, 3.62, 15.52], [-0.1, 4.84, 15.52], [-0.82, 6.05, 15.52], [-0.1, 7.26, 15.52], [-0.82, 8.47, 15.52], [-0.1, 9.69, 15.52], [-0.82, 10.9, 15.52], [-0.1, 12.11, 15.52], [1.33, 2.41, 15.52], [2.04, 3.62, 15.52], [1.33, 4.84, 15.52], [2.04, 6.05, 15.52], [1.33, 7.26, 15.52], [2.04, 8.47, 15.52], [1.33, 9.69, 15.52], [2.04, 10.9, 15.52], [1.33, 12.11, 15.52], [2.04, 1.2, 15.52], [3.47, 1.2, 15.52], [4.19, 2.41, 15.52], [3.47, 3.62, 15.52], [4.19, 4.84, 15.52], [3.47, 6.05, 15.52], [4.19, 7.26, 15.52], [3.47, 8.47, 15.52], [4.19, 9.69, 15.52], [3.47, 10.9, 15.52], [4.19, 12.11, 15.52], [-2.96, 2.41, 15.52], [-2.24, 3.62, 15.52], [-2.96, 4.84, 15.52], [-2.24, 6.05, 15.52], [-2.96, 7.26, 15.52], [-2.24, 8.47, 15.52], [-2.96, 9.68, 15.52], [-2.24, 10.9, 15.52], [-2.96, 12.11, 15.52], [-2.24, 1.2, 15.52], [2.26, 12.11, 19.26], [2.27, 4.03, 19.25], [2.27, 8.07, 19.25], [-3.45, 12.11, 19.26], [-3.45, 4.03, 19.26], [-3.45, 8.07, 19.26], [-0.59, 12.11, 19.25], [-0.59, 4.03, 19.25], [-0.59, 8.07, 19.25], [7.82, 4.03, 0.44], [7.82, 8.07, 0.44], [7.81, 12.1, 0.45], [2.1, 4.03, 0.44], [2.1, 8.07, 0.44], [2.1, 12.11, 0.45], [4.96, 4.03, 0.44], [4.96, 8.07, 0.44], [4.96, 12.1, 0.45], [7.81, 6.05, 2.45], [7.84, 10.09, 2.49], [7.82, 2.0, 2.44], [2.1, 6.04, 2.46], [2.09, 10.09, 2.51], [2.1, 2.0, 2.46], [4.96, 6.05, 2.46], [4.93, 10.09, 2.5], [4.95, 2.0, 2.45], [-0.76, 8.07, 4.47], [-0.79, 12.08, 4.52], [-0.76, 4.03, 4.46], [2.1, 8.07, 4.48], [2.1, 12.11, 4.46], [2.1, 4.01, 4.47], [4.95, 8.07, 4.47], [4.99, 12.1, 4.51], [4.96, 4.03, 4.46], [-0.76, 10.13, 6.57], [-0.8, 1.94, 6.46], [-0.77, 6.05, 6.46], [2.1, 10.06, 6.82], [2.09, 2.02, 6.47], [2.08, 6.0, 6.46], [4.97, 10.13, 6.48], [5.0, 2.0, 6.44], [4.97, 6.02, 6.46], [-0.78, 12.08, 8.49], [-0.74, 4.01, 8.62], [-0.74, 8.04, 8.56], [2.08, 12.25, 8.53], [2.09, 3.98, 8.55], [2.04, 7.87, 8.49], [5.09, 12.19, 8.32], [4.95, 4.02, 8.6], [4.97, 7.88, 8.49], [-0.89, 1.2, 12.2], [0.53, 1.2, 12.2], [-0.89, 3.62, 12.15], [0.53, 3.62, 12.15], [-0.89, 6.05, 12.2], [0.53, 6.05, 12.2], [-0.89, 8.47, 12.3], [0.53, 8.47, 12.28], [-0.89, 10.9, 12.3], [0.53, 10.9, 12.28], [1.25, 2.41, 12.17], [2.68, 2.41, 12.17], [1.25, 4.84, 12.16], [2.68, 4.84, 12.16], [1.25, 7.26, 12.24], [2.68, 7.26, 12.27], [1.25, 9.69, 12.29], [2.68, 9.69, 12.35], [1.25, 12.11, 12.26], [2.68, 12.11, 12.28], [3.4, 1.2, 12.23], [4.82, 1.2, 12.23], [3.4, 3.62, 12.15], [4.82, 3.62, 12.15], [3.4, 6.05, 12.22], [4.82, 6.05, 12.22], [3.4, 8.47, 12.36], [4.82, 8.47, 12.39], [3.4, 10.9, 12.37], [4.82, 10.9, 12.4], [5.54, 2.41, 12.17], [-1.61, 2.41, 12.16], [5.54, 4.84, 12.17], [-1.61, 4.84, 12.17], [5.54, 7.26, 12.3], [-1.61, 7.26, 12.27], [5.54, 9.69, 12.43], [-1.61, 9.69, 12.35], [5.54, 12.11, 12.3], [-1.61, 12.11, 12.27], [6.38, 2.0, 0.45], [6.38, 6.05, 0.47], [6.39, 10.09, 0.48], [0.67, 2.01, 0.45], [0.67, 6.04, 0.46], [0.68, 10.09, 0.48], [3.53, 2.01, 0.45], [3.53, 6.05, 0.46], [3.52, 10.09, 0.48], [6.38, 4.01, 2.44], [6.38, 8.09, 2.46], [6.39, 12.09, 2.48], [0.67, 4.02, 2.45], [0.68, 8.06, 2.45], [0.66, 12.11, 2.46], [3.53, 4.03, 2.45], [3.52, 8.07, 2.45], [3.53, 12.11, 2.46], [6.39, 6.06, 4.47], [6.39, 10.05, 4.45], [6.39, 2.02, 4.42], [0.66, 6.04, 4.45], [0.7, 10.09, 4.62], [0.64, 1.99, 4.46], [3.53, 6.05, 4.47], [3.48, 10.09, 4.59], [3.55, 1.99, 4.47], [6.38, 8.12, 6.5], [6.4, 4.01, 6.47], [0.66, 8.04, 6.44], [0.73, 12.11, 6.44], [0.63, 4.0, 6.47], [3.52, 8.03, 6.46], [3.48, 12.11, 6.47], [3.55, 4.01, 6.48], [6.36, 10.08, 8.42], [6.41, 2.06, 8.42], [6.41, 5.98, 8.4], [2.17, 10.04, 9.36], [0.6, 1.99, 8.36], [0.61, 5.99, 8.38], [3.6, 1.98, 8.36], [3.53, 5.99, 8.36], [4.46, 9.78, 9.72]]}, "notes_on_the_results": {"doubts": ["For Cl in place of Ni, with one Ni vacancy, at the interface: its route along [001] passes a form with an atom on another element's site, and such routes weren't sought systematically.", "For Cl in place of Ni, with one Ni vacancy, at the interface: its route along [1-10] passes a form with an atom on another element's site, and such routes weren't sought systematically."]}, "run_times": ["r²SCAN+rVV10 stresses of the perfect crystal, for its lattice, in the DFT code (2 atoms): 11 s on 16 vCPUs (AMD EPYC).", "search for forms and paths on the learned potential PET-MAD (187 atoms): 8,204 s on 16 vCPUs (Intel Xeon).", "r²SCAN+rVV10 relaxations of forms, paths and saddles in the DFT code, 22 runs (187 atoms): 9 to 221 s each on one H100.", "force constants on the learned potential PET-MAD, from which DFT's optimiser starts, 17 runs (187 atoms): 57 to 442 s each on 8 vCPUs (AMD EPYC, Intel Xeon).", "search for forms and paths on the learned potential PET-MAD, 13 runs (127 to 187 atoms): 3 to 4,951 s each on 8 vCPUs (AMD EPYC, Intel Xeon).", "r²SCAN+rVV10 single point, with a search for lower electronic states, in the DFT code, 19 runs (127 to 188 atoms): 33 to 71 s each on one H100.", "rev-vdW-DF2 stresses of the perfect crystal, for its lattice, in the DFT code (2 atoms): 11 s on 16 vCPUs (AMD EPYC).", "rev-vdW-DF2 single point, with a search for lower electronic states, in the DFT code, 8 runs (127 to 188 atoms): 20 to 27 s each on one H100.", "RPBE+D4 stresses of the perfect crystal, for its lattice, in the DFT code (2 atoms): 8 s on 16 vCPUs (AMD EPYC).", "RPBE+D4 single point, with a search for lower electronic states, in the DFT code, 8 runs (127 to 188 atoms): 19 to 32 s each on one H100.", "r²SCAN+rVV10 relaxations of forms, paths and saddles in the DFT code, 3 runs (127 atoms): 309 to 570 s each on 8 vCPUs (AMD EPYC 9755).", "r²SCAN+rVV10 single point, with a search for lower electronic states, in the DFT code (128 atoms): 40 s on one H200."]}